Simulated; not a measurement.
{"formula": "Ni2Mo3O8", "space_group": "P6_3mc", "property": "relaxed structure and ground state", "method": {"name": "rVV10", "program": "VASP 6.6.1", "in_general": "The crystal is relaxed with density functional theory in VASP, a plane-wave PAW code, using rVV10, a nonlocal van der Waals functional, with spin. DFT starts from a learned potential's guess (PET-MAD or PET-OMat) where that lies near the starting structure, and from the starting structure too where the guess goes far. A few collinear magnetic orders are tried wherever a moment survives, and the relaxation keeps the starting symmetry unless such an order lowers it. All this is at 0 K, for perfectly ordered crystals, without zero-point energy, spin–orbit coupling or a Hubbard U. VASP gives the energies, forces and stresses, and our own optimiser moves the atoms and the cell, with the stress corrected for the finite cutoff.", "caveats": ["This functional's exchange is a GGA's, which makes a magnetic insulator's gap far too narrow, or closes it. In our test rev-vdW-DF2 gave NiCl₂ 1.0 eV, where HSE06 gave 4.2."]}, "notes": ["This functional's exchange is a GGA's, which makes a magnetic insulator's gap far too narrow, or closes it. In our test rev-vdW-DF2 gave NiCl₂ 1.0 eV, where HSE06 gave 4.2."], "structure": {"cell": {"a": 5.813, "c": 9.975}, "sites": [["Ni", "2b", "1/3", "2/3", 0], ["Ni", "2b", "1/3", "2/3", 0.437], ["Mo", "6c", 0.1463, 0.8537, 0.7017], ["O", "2a", 0, 0, 0.0592], ["O", "2b", "1/3", "2/3", 0.804], ["O", "6c", 0.1695, 0.8305, 0.3187], ["O", "6c", 0.4897, 0.5103, 0.5845]], "relaxed_in": "rVV10", "starting_structure": "a calculated one from the Materials Cloud three-dimensional crystals database, as copied in the data set Massive Atomic Diversity", "before_relaxation": {"space_group": "P6_3mc", "cell": {"a": 5.716, "c": 9.748}, "sites": [["Ni", "2b", "1/3", "2/3", 0], ["Ni", "2b", "1/3", "2/3", 0.4347], ["Mo", "6c", 0.1466, 0.8534, 0.6994], ["O", "2a", 0, 0, 0.0565], ["O", "2b", "1/3", "2/3", 0.8033], ["O", "6c", 0.1706, 0.8294, 0.3167], ["O", "6c", 0.4892, 0.5108, 0.58]]}}, "values": {"volume_Å3_per_atom": 11.23, "density_g_per_cm3": 6.07, "formation_energy_eV_per_atom": -1.715, "band_gap_eV": 0.25, "least_direct_gap_eV": 0.33, "magnetic_order": "ferromagnetic", "net_spin_moment_μB_per_formula_unit": 4.0, "largest_atomic_spin_moment_μB": 1.52}, "notes_on_the_results": {"notes": ["Relaxed Ni₂Mo₃O₈: space group P6_3mc, 26 atoms in the primitive cell, 11.23 Å³ per atom, 6.07 g/cm³", "Neighbours: Ni1 has 4 O (1 at 1.95 and 3 at 1.97 Å) [NiO₄ tetrahedron, angles 103 to 115°]. Ni2 has 6 O (3 at 2.03 and 3 at 2.16 Å) [NiO₆ octahedron, angles 79 to 96°]. Mo has 6 O at 1.98 to 2.14 Å and 2 Mo at 2.55 Å [MoO₆ octahedron, angles 79 to 101°]. O1 has 3 Mo at 2.05 Å. O2 has 1 Ni at 1.95 Å and 3 Mo at 2.14 Å. O3 has 2 Mo at 1.98 Å and 1 Ni at 2.03 Å. O4 has 2 Ni at 1.97 and 2.16 Å and 2 Mo at 2.10 Å. The shortest Ni–Mo distance is 3.24 Å and Ni–Ni 3.41 Å.", "DFT ends in this structure both from the starting structure and from a learned potential's guess.", "Formation energy: −1.715 eV per atom, from ferromagnetic fcc Ni (space group Fm-3m), bcc Mo (space group Im-3m) and O₂ molecules.", "Magnetism: undecided, since the lowest states are too close to rank with confidence. One has opposed spins and no net moment, and the results here are for another, which is ferromagnetic, with a net moment of 4.00 μB per formula unit (μ₀M = 0.319 T). The moments within atomic spheres, whose radii are about 0.4 of each atom's shortest bond and so grow with it, are Ni1 1.47, Ni2 1.52, Mo 0.04, O2 0.04, O3 0.06, O4 0.13 μB.", "This is the lowest state found from 13 collinear starts. On the structure relaxed from parallel spins, rougher runs with fewer k-points give the states these energies in meV per Ni, by the share of Ni1–Ni2 pairs that are opposed: 1/3 at 3.41 Å and none at 4.36 Å, −1.8; 2/3 at 3.41 Å and all at 4.36 Å, −1.1; 1/3 at 3.41 Å and all at 4.36 Å, −0.3; parallel, 0; all at 3.41 Å and all at 4.36 Å, +2.5. The differences below zero are too small for those runs to tell, and weren't followed up. The gap depends on the order: in rVV10 and on the same k-points, the other state, with opposed spins and no net moment, has a gap that is 0.11 eV narrower. The list leaves out further states, from +0.4 up.", "Band gap (rVV10): 0.25 eV, indirect, from Γ to a point near k = (0.3, 0.28, 0). Both edges belong to the minority spin. The least direct gap within one spin is 0.33 eV, at M. Here k is in the reciprocal axes of the conventional cell."]}, "run_times": {"this_calculation": ["The learned potential PET-OMat, first guess at the structure, which DFT may not use (26 atoms): 15 s on 4 vCPUs (AMD EPYC).", "VASP, rVV10 single point, 20 runs: from 2.2 min (26 atoms, 48 k-points, light settings) to 19 min (52 atoms, 24 k-points, spin-polarised, light settings) on 32 vCPUs, summing to 3.1 h.", "The learned potential PET-OMat, finite-difference Hessian to precondition DFT's relaxation, 5 runs (26 atoms): 9 to 14 s each on 4 vCPUs, summing to 59 s.", "VASP, rVV10 relaxation, 5 runs (26 atoms, spin-polarised): from 12 min (48 k-points, 3 steps) to 2.6 h (100 k-points, 18 steps) on 32 vCPUs (AMD EPYC), summing to 4.5 h.", "VASP, rVV10 single point with band energies (26 atoms, 75 k-points, bands at 109 k-points, spin-polarised): 42 min on 32 vCPUs (AMD EPYC).", "Together these used 263 vCPU-hours."]}}